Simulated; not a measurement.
{"formula": "Hg2Sb3Br", "space_group": "C2/c", "property": "relaxed structure and formation energy", "method": {"name": "r²SCAN+rVV10", "program": "dft"}, "notes": ["A learned potential took the relaxation's first steps, and DFT finished it. No distortion of lower symmetry was looked for, except any that an order of spins or orbitals brings, so the crystal may be unstable against one.", "The values with spin–orbit coupling rest on a further run, with no atom moved. All the others leave it out.", "The hull is built from a list of measured and predicted phases of these elements, in the same method. Most of those were relaxed by a learned potential and then loosely by DFT, which in a few left the potential's cell as it was.", "A label such as Sb1 counts that element's sites, in the structure's order.", "Without spin–orbit coupling, a narrow gap in r²SCAN+rVV10 of a compound of Sb, Te, Hg or Tl can be too wide as well as too narrow."], "caution": "Some of these results are doubtful; see the notes after them.", "structure": {"cell": {"a": 8.236, "b": 10.341, "c": 9.028, "beta": 102.19}, "sites": [["Hg", "8f", 0.2267, 0.1406, 0.1503], ["Sb", "4e", 0, 0.2915, 0.25], ["Sb", "8f", 0.1572, 0.4453, 0.4975], ["Br", "4e", 0, 0.8403, 0.25]], "relaxed_in": "r²SCAN+rVV10", "before_relaxation": {"source": "a calculated one, made by putting other elements into a structure from the Materials Project or the Crystallography Open Database and relaxing it with the learned potential PET-OMat", "space_group": "C2/c", "cell": {"a": 8.507, "b": 10.454, "c": 9.351, "beta": 100.39}, "sites": [["Hg", "8f", 0.2375, 0.1445, 0.158], ["Sb", "4e", 0, 0.2911, 0.25], ["Sb", "8f", 0.1524, 0.4446, 0.4898], ["Br", "4e", 0, 0.8387, 0.25]]}}, "values": {"formation_energy_eV_per_atom": -0.17, "energy_above_hull_meV_per_atom": 2, "cohesive_energy_eV_per_atom": 2.06, "band_gap_eV": 0.96, "gap_is_direct": false, "least_direct_gap_eV": 1.2, "density_g_per_cm3": 7.48, "volume_Å3_per_atom": 31.32, "magnetic_order": "none", "formation_energy_with_spin_orbit_eV_per_atom": -0.175, "band_gap_with_spin_orbit_eV": 0.96, "least_direct_gap_with_spin_orbit_eV": 1.19, "dimensions_of_bonding": 3, "is_polar": false, "nearest_neighbours_Å": {"Hg–Sb": 2.7, "Hg–Br": 3.05}, "neighbours": {"Hg": "3 Sb (1 at 2.70, 1 at 2.73 and 1 at 3.25 Å) and 1 Br at 3.05 Å [1 more Br at 3.71 Å]", "Sb1": "2 Hg at 2.73 Å and 2 Sb at 2.82 Å", "Sb2": "2 Hg at 2.70 and 3.25 Å and 2 Sb at 2.82 and 2.83 Å", "Br": "2 Hg at 3.05 Å (95° apart)"}, "shortest_distances_of_other_pairs_Å": {"Hg–Hg": 3.62}, "lowest_mixture_of_other_formulas": [{"formula": "Hg6Sb5Br7", "space_group": "Pa-3", "share_of_atoms": 0.429, "formation_energy_eV_per_atom": -0.402, "structure_is_from": "the Materials Project"}, {"formula": "Sb", "share_of_atoms": 0.381}, {"formula": "Hg", "share_of_atoms": 0.191}], "energy_above_that_mixture_meV_per_atom": 2}, "notes_on_the_results": {"notes": ["The formation energy is relative to solid Hg, rhombohedral Sb and solid Br₂.", "Learned potentials relaxed some other structures of this formula and put them higher, and DFT didn't calculate them, so one may still be lower.", "No moments survive from a start with parallel spins.", "The band gap is indirect, from the zone-boundary point k = (0, 1, 0) to a point near k = (0, 0.61, 0). At their nearest, the two edges' k-points lie 0.24 Å⁻¹ apart. The least direct gap lies at a point near k = (0, 0.58, 0). Here k is in the reciprocal axes of the conventional cell."], "on_the_method": {"known_error": "On compounds with a large volume per atom in our tests, it missed measured formation enthalpies by 0.06 eV per atom and volumes by 1.7% on average. Its competing phases and elements may have used any of our builds. Put on one zero, their energies agreed within 0.13 meV per atom in nine of ten, but about one magnetic run in fifty ended in another state."}}, "run_times": {"relaxation_and_ground_state": ["The learned potential PET-MAD, first guess at the structure, which DFT may not use (12 atoms): 13 s on 4 vCPUs (Intel Xeon).", "r²SCAN+rVV10 single point, 2 runs (12 atoms): 14 s (32 k-points) and 31 s (30 k-points, spin-polarised) on 4 vCPUs (Intel Xeon).", "r²SCAN+rVV10 relaxation, 2 runs (12 atoms): 6 s (120 k-points, 2 steps) and 10 s (30 k-points, 11 steps) on 16 vCPUs (AMD EPYC).", "r²SCAN+rVV10 single point with band energies, 3 runs (12 atoms, 63 k-points): from 7 s (bands at 30 k-points) to 20 s (bands at 114 k-points) on 16 vCPUs, summing to 36 s.", "r²SCAN+rVV10+SOC single point with band energies (12 atoms, 32 k-points, bands at 14 k-points): 12 s on 16 vCPUs (AMD EPYC).", "Together these used 21 vCPU-minutes."]}}